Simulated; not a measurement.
{"formula": "Cs2CuHgBr6", "space_group": "I4/mmm", "property": "relaxed structure and formation energy", "method": {"name": "r²SCAN+U+rVV10 (U = 3 eV on Cu)", "program": "dft", "known_error": "On oxides, oxysalts and halides of mono- and divalent Cu in our tests, each left out of the fit of its elements' energies, it missed measured formation enthalpies by 0.02 eV per atom on average. Its competing phases and elements may have used any of our builds. Put on one zero, their energies agreed within 0.13 meV per atom in nine of ten, but about one magnetic run in fifty ended in another state."}, "notes": ["A learned potential took the relaxation's first steps, and DFT finished it. No distortion of lower symmetry was looked for, except any that an order of spins or orbitals brings, so the crystal may be unstable against one.", "The values with spin–orbit coupling rest on a further run, with no atom moved and the spins started along c. All the others leave it out.", "The hull is built from a list of measured and predicted phases of these elements, in the same method. Most of those were relaxed by a learned potential and then loosely by DFT, which in a few left the potential's cell as it was.", "The energies of the metals with a U, and of O₂, F₂ and Cl₂, each have a shift that is fitted to measured formation enthalpies.", "A label such as Br1 counts that element's sites, in the structure's order.", "The formation energy is relative to bcc Cs, Cu's fitted energy, solid Hg and solid Br₂.", "Our list of phases has no other structure of this formula, so none was compared.", "Its gap is called direct or indirect in the zone of the magnetic cell, which is twice as large as the crystal's primitive cell and folds its bands.", "In our tests on five chlorides and bromides, the gap in r²SCAN with a U was up to 1.5 eV too narrow.", "r²SCAN+U+rVV10 can choose the wrong magnetic order, or give one to a crystal that really has none."], "caution": "Some of these results are doubtful; see the notes after them.", "structure": {"cell": {"a": 7.696, "c": 10.983}, "sites": [["Cs", "4d", 0, 0.5, 0.25], ["Cu", "2a", 0, 0, 0], ["Hg", "2b", 0, 0, 0.5], ["Br", "4e", 0, 0, 0.272], ["Br", "8h", 0.2237, 0.2237, 0]], "relaxed_in": "r²SCAN+U+rVV10 (U = 3 eV on Cu)", "before_relaxation": {"source": "a calculated one, made by putting other elements into a structure from the Materials Project or the Crystallography Open Database and relaxing it with the learned potential PET-OMat", "space_group": "I4/mmm", "cell": {"a": 7.884, "c": 11.441}, "sites": [["Cs", "4d", 0, 0.5, 0.25], ["Cu", "2a", 0, 0, 0], ["Hg", "2b", 0, 0, 0.5], ["Br", "4e", 0, 0, 0.2786], ["Br", "8h", 0.2194, 0.2194, 0]]}}, "values": {"formation_energy_eV_per_atom": -1.163, "energy_above_hull_meV_per_atom": 0, "band_gap_eV": 0.72, "gap_is_direct": false, "least_direct_gap_eV": 0.77, "density_g_per_cm3": 5.15, "volume_Å3_per_atom": 32.52, "magnetic_order": "antiferromagnetic", "kind_of_order_is_decided_in_this_method": true, "net_moment_μB_per_formula_unit": 0.0, "formation_energy_with_spin_orbit_eV_per_atom": -1.161, "band_gap_with_spin_orbit_eV": 0.69, "dimensions_of_bonding": 3, "is_polar": false, "nearest_neighbours_Å": {"Cu–Br": 2.43, "Hg–Br": 2.5, "Cs–Br": 3.86}, "neighbours": {"Cs": "12 Br (4 at 3.86 and 8 at 3.88 Å) [CsBr₁₂ cuboctahedron]", "Cu": "6 Br (4 at 2.43 and 2 at 2.99 Å) [CuBr₆ octahedron, uneven bonds]", "Hg": "6 Br (2 at 2.50 and 4 at 3.01 Å, the nearest two 180° apart)", "Br1": "1 Hg at 2.50 Å, 1 Cu at 2.99 Å (Hg–Br–Cu 180°) and 4 Cs at 3.86 Å", "Br2": "1 Cu at 2.43 Å, 1 Hg at 3.01 Å (Cu–Br–Hg 180°) and 4 Cs at 3.88 Å"}, "lowest_mixture_of_other_formulas": [{"formula": "CsCuBr3", "space_group": "C222_1", "share_of_atoms": 0.5, "formation_energy_eV_per_atom": -1.125, "structure_is_from": "the Materials Project"}, {"formula": "CsHgBr3", "space_group": "C2/c", "share_of_atoms": 0.5, "formation_energy_eV_per_atom": -1.186, "structure_is_from": "the Materials Project"}], "energy_above_that_mixture_meV_per_atom": -8}, "notes_on_the_results": {"notes": ["Through its 6 Br, Cu shares corners with 6 Hg. Through its 6 Br, Hg shares corners with 6 Cu. That count leaves out Cs.", "The relaxed crystal is itself among the listed phases, one from Alexandria.", "Occupations of the d shells' natural orbitals, out of 1 for each spin, with U = 3 eV on Cu: Cu, majority 1.00 × 3, 0.99 × 2 and minority 1.00 × 3, 0.98, 0.62.", "The electrons with a U may settle in several states, and this is the lowest that a search found in this cell."]}, "run_times": {"relaxation_and_ground_state": ["The learned potential PET-MAD, first guess at the structure, which DFT may not use (10 atoms): 10 s on 4 vCPUs (AMD EPYC).", "r²SCAN+U+rVV10 single point, 7 runs (10 atoms): from 10 s (75 k-points, light settings) to 26 s (128 k-points, spin-polarised) on 4 vCPUs (Intel Xeon), summing to 2.1 min.", "r²SCAN+U+rVV10 single point, 6 runs (20 atoms, spin-polarised): from 8 s (15 k-points, light settings) to 31 s (64 k-points) on 16 vCPUs (Intel Xeon), summing to 90 s.", "r²SCAN+U+rVV10 search for the lowest filling of the orbitals, 2 runs (spin-polarised, light settings): 44 s (20 atoms, 4 k-points) and 48 s (10 atoms, 2×2×2 k-mesh) on 4 vCPUs (Intel Xeon).", "r²SCAN+U+rVV10 relaxation (10 atoms, 75 k-points, spin-polarised, 5 steps): 14 s on 16 vCPUs (Intel Xeon).", "r²SCAN+U+rVV10 single point with band energies, 4 runs (20 atoms, spin-polarised): from 31 s (24 k-points, bands at 13 k-points) to 1.9 min (64 k-points, bands at 60 k-points) on 16 vCPUs, summing to 4.0 min.", "r²SCAN+U+rVV10+SOC single point with band energies (20 atoms, 24 k-points, bands at 13 k-points): 53 s on 16 vCPUs (Intel Xeon).", "Together these used 2.0 vCPU-hours."]}}